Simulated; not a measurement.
{"formula": "TiFeCoZn", "space_group": "P-4m2", "property": "magnetic ground state among collinear orders", "method": {"name": "r²SCAN", "program": "dft", "known_error": "On metals of V to Ni other than oxides and halides in our tests, it told rightly whether a magnet has a net moment or is an antiferromagnet in 82 of 96, made strong magnets' net moments 14% too large on average, and gave moments to 13 of 22 that have no magnetic order. Its competing phases and elements may have used any of our builds. Put on one zero, their energies agreed within 0.13 meV per atom in nine of ten, but about one magnetic run in fifty ended in another state."}, "notes": ["The moments are spins alone, and a site's is that within a sphere whose radius is about 0.4 of its atom's shortest bond.", "A label such as Ti2 counts that element's sites, in the structure's order.", "The polarisation is averaged over about 0.1 eV.", "Moments that are too large can reverse the polarisation's sign, as they do in iron.", "r²SCAN puts the magnetic metals Cr, Fe and Co too low in energy beside many of their compounds, so one that has been made can seem unstable, most of all where that element is among its competing phases.", "In our tests r²SCAN made most magnetic metals' net moments too large, a few by over half. A weak moment can be several times too large, and even a large one may not be real."], "caution": "Some of these results are doubtful; see the notes after them.", "values": {"magnetic_order": "ferrimagnetic", "kind_of_order_is_decided_in_this_method": false, "net_moment_μB_per_formula_unit": 0.22, "magnetisation_T": 0.05, "site_moments_μB": {"Ti2": -0.74, "Ti3": 0.11, "Ti1": 0.7, "Fe2": 2.49, "Fe1": -2.29, "Co2": -1.14, "Co1": 1.26, "Zn2": -0.04, "Zn1": 0.05}, "spin_polarisation_at_fermi_level_percent": 10, "list_of_orders": [{"order": "the ground state's order (spins opposed in 1/6 of the Co–Fe pairs at 2.90 Å and 1/3 of the Fe–Fe pairs at 4.11 Å)", "energy_meV_per_magnetic_atom": -12.2}, {"order": "spins opposed in 1/3 of the Co–Fe pairs at 2.90 Å and 2/3 of the Fe–Fe pairs at 4.11 Å", "energy_meV_per_magnetic_atom": -11.5}, {"order": "parallel spins on Fe with Ti opposed (1.8 μB on Fe and no moment on Co)", "energy_meV_per_magnetic_atom": 0}]}, "structure": {"cell": {"a": 4.246, "c": 11.225}, "sites": [["Ti", "1a", 0, 0, 0], ["Ti", "1d", 0, 0, 0.5], ["Ti", "2f", 0.5, 0.5, 0.2474], ["Fe", "2g", 0, 0.5, 0.1224], ["Fe", "2g", 0, 0.5, 0.6215], ["Co", "2g", 0, 0.5, 0.3769], ["Co", "2g", 0, 0.5, 0.8769], ["Zn", "1b", 0.5, 0.5, 0], ["Zn", "1c", 0.5, 0.5, 0.5], ["Zn", "2e", 0, 0, 0.2502]], "relaxed_in": "r²SCAN", "starting_structure": "a calculated one from the Open Quantum Materials Database"}, "ground_state": {"method": "r²SCAN", "program": "dft", "energy_above_hull_meV_per_atom": 181}, "notes_on_the_results": {"notes": ["Another order lies about as low in the rougher runs, and the net moment is small, so the kind of order isn't decided.", "By their coarse meshes of k-points, the list's energies can be several meV off.", "The crystal's structure is within 0.1 Å of space group I-4m2.", "The crystal's relaxation began in space group F-43m with 4 atoms in the primitive cell, and didn't keep that symmetry.", "Spins are parallel out to 2.76 Å, and opposed in all of the Co1–Fe1 pairs at 2.86 Å and in all of the Co2–Fe2 pairs at 2.87 Å.", "This is the lowest state found from ten collinear starts. The list's distances and energies, per Fe or Co atom, are from rougher runs with fewer k-points, on the structure relaxed from parallel spins. With the two compared states relaxed and with the full k-points, this state lies 38 meV per Fe or Co atom below the state whose large Fe and Co spins are parallel. The list leaves out further states, from +0.6 up.", "This order ends lower than in the list, after a relaxation that strains the crystal by up to 3.4% and shifts atoms by up to 0.04 Å."]}}